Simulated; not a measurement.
{"formula": "Y3GaS6", "space_group": "Cmc2_1", "property": "large polarons", "method": {"name": "r²SCAN, by Fröhlich's model and Feynman's solution of it, from the band masses, the Born charges and the vibrations at Γ", "program": "dft", "known_error": "In our tests on six simple semiconductors and halides, the electrons' coupling lay within 20% of the value that follows from measurements in five (listed by Devreese, arXiv:cond-mat/0004497) and was half of it in CuCl (whose measured phonon we took from memory), and holes, edges of d or f bands and compounds of Pb, Bi or Po weren't tested."}, "notes": ["Masses are in electron masses, at the polar phonons' energy from each band edge, and α is the Fröhlich coupling. The model leaves out short-range forces, which can trap a carrier whatever its α.", "Here k is in the reciprocal vectors of the cell that is given.", "The remaining notes are on the crystal's structure and ground state.", "The gap in r²SCAN is typically 20 to 30% too narrow, by our tests."], "structure": {"cell": {"a": 10.694, "b": 13.287, "c": 6.451}, "sites": [["Y", "4a", 0, 0.0984, 0], ["Y", "8b", 0.185, 0.4002, 0.0875], ["Ga", "4a", 0, 0.2996, 0.6251], ["S", "4a", 0, 0.2832, 0.2758], ["S", "4a", 0, 0.459, 0.7691], ["S", "8b", 0.1626, 0.03, 0.2928], ["S", "8b", 0.1647, 0.2331, 0.8025]], "relaxed_in": "r²SCAN", "starting_structure": "a calculated one from the Materials Project"}, "values": {"electron_frohlich_coupling": null, "electron_polaron_binding_meV": null, "electron_polaron_mass_m_e": null, "hole_frohlich_coupling": 1.62, "hole_polaron_binding_meV": 64, "hole_polaron_mass_m_e": 1.1, "mean_longitudinal_polar_phonon_meV": 39}, "ground_state": {"method": "r²SCAN", "program": "dft", "energy_above_hull_meV_per_atom": 0, "magnetic_order": "none"}, "notes_on_the_results": {"notes": ["ε∞ is 5.94 and ε₀ is 12.8, and 1/ε∞ − 1/ε₀, as a mean over directions, is 0.0901. The longitudinal polar modes that screen most lie between 31 and 47 meV.", "Electrons, at the zone-boundary point k = (0, 1, 0): the conductivity mass is 0.71, and α uses ⟨√m⟩² = 0.89. Summed over the polar modes, α is 1.60, and with a mean phonon of 39 meV the length √(ħ/2mω) is 10.5 Å. The polaron is bound by 63.4 meV, and its mass is 1.0. With the band's anisotropy, the coupling adds to the polaron's mass, to first order, as α = 2.10 would in a round band. By direction and band, the masses run from about 0.31 to 2.8 or more, so one mass stands for them only roughly. None of these numbers for the electrons counts as a value, since in r²SCAN another valley at a point near k = (0, 0, 0.39), or a flat stretch of the band, lies within 0.05 eV of their edge, and the model leaves that out.", "Holes, at Γ: the conductivity mass is 0.73, and α uses ⟨√m⟩² = 0.90. Summed over the polar modes, α is 1.62, and with a mean phonon of 39 meV the length √(ħ/2mω) is 10.5 Å. The polaron is bound by 64.1 meV, and its mass is 1.1. With the band's anisotropy, the coupling adds to the polaron's mass, to first order, as α = 2.22 would in a round band. By direction and band, the masses run from about 0.38 to 19 or more, so one mass stands for them only roughly. The band is no ellipsoid, and by a rough estimate its warping could change the polaron's mass by a tenth to a fifth. At the zone-boundary point k = (0, 1, 0) the valence bands are within 0.04 eV of this edge, which a parabola with that conductivity mass wouldn't be, so the holes' values are rough.", "Each band within 0.12 eV of an edge is calculated out to 0.4 Å⁻¹ from it, and interpolated smoothly between the calculated directions. The conductivity mass is from the carriers' mean squared speed in those bands, by Boltzmann's weights. Their kT is set to two fifths of the phonons' energy, so that a parabolic band's current would be carried at that energy.", "For the coupling and the range of masses, a band is taken as a parabola in each direction, which understates α and the polaron's mass where it flattens further out. Where it doesn't reach the phonons' energy, the parabola is fitted where it comes nearest to that, and is rough. In the coupling, a split-off band counts by its Boltzmann factor at 300 K, or is left out if it's over 0.04 eV away and flat in some direction. A polaron's mass is the conductivity mass times the factor that Feynman's whole solution gives for the ellipsoid that best fits its band."]}, "run_times": {"this_property": ["r²SCAN DFPT Γ-point phonons, permittivity and Born charges with their ground state (20 atoms, 48 k-points, further k-points of its own for the field's response): 91 s on 16 vCPUs (AMD EPYC).", "r²SCAN single point with band energies, 2 runs (20 atoms, 24 k-points, bands at 56 k-points): 18 to 19 s each on 16 vCPUs (AMD EPYC).", "r²SCAN single point with band energies, 3 runs (20 atoms, 24 k-points): from 18 s (bands at 7 k-points) to 3.4 min (bands at 169 k-points) on 4 vCPUs, summing to 4.1 min.", "Together these used 50 vCPU-minutes."]}}